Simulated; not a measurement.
{"step": "SiH4* → SiH3* + H*", "covered_by": "Cl*, 10 in the cell, or 8.1 a nm²", "face": "tetragonal MoSi₂(112)", "about": "Part of a network of reactions for the thermal atomic layer deposition of MoSi2 on itself. The slab was cut from the crystal at rev-vdW-DF2's lattice (a = 3.215, c = 7.867 Å), and is 8.3 Å thick, with its lowest 57% of atoms held and Si outermost. In rev-vdW-DF2 it had the lowest surface energy of 19 endings of 9 low-index faces that aren't polar, each in its smallest cell, at chemical potentials midway between those of the film's equilibria with its two neighbouring solids. In rev-vdW-DF2's tests of this slab with Cl, CO and an adatom, a finer k-mesh than the energies' moved an energy of adsorption by up to 0.02 eV (1.8%), a wider cell (where the site was the same) by 0.03 eV (2.3%), and more held layers by 0.09 eV (7.4%), where the percentages are of those energies' mean size. Its outer atoms shift off their symmetric places, in patterns that lie within 0.02 eV a cell of one another. The film is taken to be this form of the crystal, though it may grow in another, or be amorphous.", "method": "Plane-wave PAW DFT in our DFT code. rev-vdW-DF2 made the structures and vibrations, from starts that learned potentials proposed, and r²SCAN+rVV10, optB88-vdW and RPBE are single points on those structures. optB88-vdW is close kin to rev-vdW-DF2, so their agreement shows little. RPBE has no dispersion, so it binds large fragments too weakly, to the slab and to each other. A star marks what is adsorbed. Energies are electronic, with no zero-point energy unless they say so. PET-MAD ran with D3 dispersion. The slab is Mo24Si60, with its lowest 48 atoms held, in a cell of 1.24 nm² by 25 Å, with a dipole correction. Its k-mesh is 2×2 shifted for structures and 3×3 for energies, which are extrapolated from a Gaussian smearing of 0.2 eV. Each energy had a search for lower electronic states. rev-vdW-DF2's also tested for a magnet, and the other methods have spin only where it found one. In a bond or a structure the slab's atoms are marked (s) and the layer's (l), and z is from the slab's highest atom under the layer alone. Atoms count as bonded within 1.22 times the sum of their covalent radii plus 0.1 Å, and hollows of different stacking aren't told apart. Wavenumbers are with the slab held still, so by the reduced mass the stretch of a bond to one of its atoms is too low, by up to about half where that atom is much the lighter. The layer is held still too, so the stretch of a heavy atom's bond to one of its light atoms can be several times too low. The layer's copies are spectators, and whatever the equation names is added to them. Every structure has that same count, which stay whole on the slab but are arranged anew, and its energy is taken against the layer alone, as its own search arranged it, which needn't be the lowest way. What is added can squeeze the spectators into the rest of a small cell, which can cost more than on a wide face at this coverage. Only a metal atom that is added, bare or in a complex, may bond to spectators, and not if one of its ligands is their like. Any other bond to one counts as another species, and so as another step. Whether such a layer would form, or last at a process's temperature, isn't tested here. Each reactant and product is at its lowest found, in a cell of its own with the whole layer. But SiH4* was sought by landing the free molecule, so a lower form may lie behind a barrier. A path may pass through such a form, and the values still count from the given one.", "the_layer_alone_in_rev-vdW-DF2": {"copies_by_their_bonds": {"Cl to 1 Si": 7, "Cl to 1 Mo and 1 Si": 3}, "it_rebuilds_the_face": "It moves atoms of the slab by up to about 1.3 Å."}, "search": "The learned potential PET-MAD began 18 scans and 40 guesses with the bonds half made, tried tops in 64 further arrangements of the spectators, and refined the lowest. DFT tried 2 of its lowest paths, and a lower one may exist. Moves between sites, of the spectators too, are taken to be faster than the step.", "known_errors": ["Against 15 barriers of small molecules on Ru, Rh, Ir and NiAl, derived from measurements (three are those of functionals that match molecular beams, one of them RPBE), the mean absolute error was 0.41 eV (46% of the mean size) in rev-vdW-DF2, 0.50 (55%) in r²SCAN+rVV10, 0.35 (39%) in optB88-vdW and 0.16 (18%) in RPBE. On average rev-vdW-DF2 put the 7 from the gas 0.56 eV (77%) too low, the 5 splittings on the surface 0.29 eV (31%) too low and the 3 recombinations 0.28 eV (22%) too high. In rev-vdW-DF2, 29 differences between them of over 0.2 eV (0.87 on average) were 58% off, and 86% had the right sign. So rev-vdW-DF2 missed our pass mark (0.2 eV and 25%, with differences under 50% off and 85% right in sign). RPBE met it. Trends between faces are barely tested. No measured case had a halogen, a precursor or a large ligand, or was on Mo or a silicide.", "That check is of clean faces. Among spectators only two values were checked, water's binding among O on Ru and CO's barrier to burning among O on Rh (with 0.44 of a layer, against the measured 0.5), and the mean absolute error was 0.18 eV (20% of the mean size) in rev-vdW-DF2, 0.33 (37%) in r²SCAN+rVV10, 0.18 (21%) in optB88-vdW and 0.27 (30%) in RPBE. These are too few for a pass.", "A lower arrangement may exist. A fragment that is no step's reactant has seldom had such a start.", "Of 161 random states and tops on covered faces, a search twice as long from another seed found one lower by over 0.1 eV for 29 (18%), by 1.12 eV at most, and only a higher one for 25. It found one for 1 of the 2 that had none.", "In 14 random cases with no spin in the narrower cells, VASP's r²SCAN+rVV10 gave the saddles' heights over their two ends within 0.008 eV of this program's on average (1.0% of their mean size), and 0.04 eV at worst."], "outcome": "The top is a saddle that was converged on DFT's forces, with a negative curvature along its mode. DFT relaxations from its two sides gave the structures before and after it. Those could stop at 0.05 eV/Å, so either may be a shelf and no true minimum.", "top_above_the_reactants_eV": {"covered": {"rev-vdW-DF2": 1.23, "r²SCAN+rVV10": 1.15, "optB88-vdW": 1.42, "RPBE": 1.86, "range": "0.71 eV, 50% of their mean size (0.27 eV without RPBE)"}, "clean": {"rev-vdW-DF2": 0.46, "r²SCAN+rVV10": 0.39, "optB88-vdW": 0.55, "RPBE": 0.6}}, "top_above_the_free_molecule_eV": {"covered": {"rev-vdW-DF2": 0.98, "r²SCAN+rVV10": 0.9, "optB88-vdW": 1.09, "RPBE": 2.14, "range": "1.24 eV, 97% of their mean size (0.19 eV without RPBE)", "signs": "agree"}, "clean": {"rev-vdW-DF2": 0.23, "r²SCAN+rVV10": 0.16, "optB88-vdW": 0.28, "RPBE": 0.7}}, "top_above_the_products_eV": {"covered": {"rev-vdW-DF2": 0.97, "r²SCAN+rVV10": 0.93, "optB88-vdW": 0.95, "RPBE": 1.21, "range": "0.28 eV, 28% of their mean size (0.04 eV without RPBE)"}, "clean": {"rev-vdW-DF2": 1.54, "r²SCAN+rVV10": 1.64, "optB88-vdW": 1.62, "RPBE": 1.69}}, "reaction_energy_eV": {"covered": {"rev-vdW-DF2": 0.26, "r²SCAN+rVV10": 0.22, "optB88-vdW": 0.47, "RPBE": 0.66, "range": "0.44 eV, 109% of their mean size (0.25 eV without RPBE)", "signs": "agree"}, "clean": {"rev-vdW-DF2": -1.08, "r²SCAN+rVV10": -1.25, "optB88-vdW": -1.06, "RPBE": -1.09}}, "rise_of_the_top_from_the_clean_face_eV": {"rev-vdW-DF2": 0.75, "r²SCAN+rVV10": 0.73, "optB88-vdW": 0.81, "RPBE": 1.44, "range": "0.71 eV, 76% of their mean size (0.08 eV without RPBE)", "signs": "agree"}, "rates": {"about": "By transition-state theory, at kT/h over the highest in free energy of the top and the two sides, with no tunnelling, diffusion or count of equivalent paths. Where two fragments meet, a constant is per site, and is to be multiplied by both coverages. The adsorbate's atoms vibrate harmonically on a rigid slab, with imaginary modes and those under 50 cm⁻¹ raised to that, which understates the entropy of what is loosely bound. They leave out the layer's own vibrations and the entropy of its arrangements.", "°C": [200, 300, 400], "forward": {"rev-vdW-DF2_zero_point_change_to_the_top_eV": -0.02, "rev-vdW-DF2_prefactor_over_the_top_at_300_°C_per_s": "1.3e+11", "log10_rate_constant_per_s": {"rev-vdW-DF2": [-1.8, 0.4, 2.0], "r²SCAN+rVV10": [-0.9, 1.2, 2.6], "optB88-vdW": [-3.8, -1.2, 0.6], "RPBE": [-8.5, -5.1, -2.8], "range": [7.6, 6.3, 5.4], "range_without_RPBE": [2.9, 2.4, 2.0]}}, "backward": {"rev-vdW-DF2_zero_point_change_to_the_top_eV": 0.0, "rev-vdW-DF2_prefactor_over_the_top_at_300_°C_per_s": "1.1e+13", "log10_rate_constant_per_s": {"rev-vdW-DF2": [2.7, 4.5, 5.8], "r²SCAN+rVV10": [3.1, 4.8, 6.1], "optB88-vdW": [2.9, 4.7, 5.9], "RPBE": [0.1, 2.4, 4.0], "range": [3.0, 2.4, 2.1], "range_without_RPBE": [0.4, 0.3, 0.3]}}, "from_the_gas": {"about": "Of an ideal gas that is trapped at every collision, and then either leaves or takes this step, on 15 sites a nm². It assumes a free way to where the path begins, which may be a ready hole in the layer, so the real chance may be orders of magnitude lower.", "collisions_per_site_and_s_at_10_Pa": [14000.0, 13000.0, 12000.0], "log10_chance_per_collision_if_the_way_in_is_free": {"rev-vdW-DF2": [-14.1, -12.1, -10.7], "r²SCAN+rVV10": [-13.1, -11.3, -10.0], "optB88-vdW": [-15.2, -13.0, -11.5], "RPBE": [-26.4, -22.3, -19.4], "range": [13.3, 11.0, 9.4], "range_without_RPBE": [2.1, 1.7, 1.5]}}}, "in_rev-vdW-DF2": {"apart": {"SiH4*": "it lies clear of the slab", "H*": "H to 1 Mo and 1 Si", "SiH3*": "Si to 1 Mo and 1 Si; H to 1 Si"}, "along_the_path": {"before": {"eV_against_the_top_on_the_structures_mesh": -0.07, "parting_Si1–H2_Å": 1.56, "bonded": "H to 1 Mo"}, "top": {"eV_against_the_top_on_the_structures_mesh": 0.0, "parting_Si1–H2_Å": 1.67, "bonded": "Si to 1 Mo; H to 1 Mo"}, "after": {"eV_against_the_top_on_the_structures_mesh": -0.29, "parting_Si1–H2_Å": 2.3, "bonded": "Si to 1 Mo and 1 Si; H to 1 Mo and 1 Si; H to 1 Si"}}, "at_the_top": {"bonds_to_the_slab_Å": {"Si1–Mo(s)": [2.9], "H2–Mo(s)": [1.81]}, "own_bonds_Å": {"Si1–H2": 1.67, "Si1–H3": 1.49, "Si1–H4": 1.47, "Si1–H5": 1.5}, "bader_charge_e": 0.0, "bader_charges_e": {"Si1": 2.42, "H2": -0.55, "H3": -0.6, "H4": -0.62, "H5": -0.64}, "work_function_eV": {"the_layer_alone": 5.7, "with_it": 5.4}, "wavenumbers_cm-1": "117i 142 149 308 345 486 513 831 880 912 1007 1638 2118 2150 2253", "to_the_nearest_spectators_Å": ["H4–Cl(l) 2.59", "H5–Cl(l) 2.82", "Si1–Cl(l) 3.20"], "structure_Å": "Si1 0.00 0.00 0.93; H2 -0.61 0.82 -0.39; H3 -0.86 0.86 1.79; H4 1.37 -0.12 1.46; H5 -0.57 -1.38 0.93; Mo(s) 0.44 0.66 -1.86; Cl(l) 3.29 -1.33 0.22; Cl(l) -1.12 -4.10 1.44; Cl(l) 1.90 2.51 1.49"}}, "notes": ["In RPBE the reactant lies above the free molecule at this structure, so barriers and rates from that state mean little there."], "notes_on_the_results": {"doubts": ["SiH4*, with the layer, moves an atom of the slab by about 1.35 Å, so it doesn't simply lie on the face as that was cut.", "H*, with the layer, moves an atom of the slab by about 1.33 Å, so it doesn't simply lie on the face as that was cut.", "SiH3*, with the layer, moves an atom of the slab by about 1.77 Å, so it doesn't simply lie on the face as that was cut.", "The top, with the layer, moves an atom of the slab by about 0.98 Å, so it doesn't simply lie on the face as that was cut."]}, "run_times": ["a search for a fragment's layers with the learned potential PET-MAD (102 atoms): 1,778 s on 16 vCPUs (AMD EPYC).", "anneals by molecular dynamics, and relaxations with a learned potential, and not DFT (94 atoms): 93 s on one shared H100.", "relaxations with a learned potential, and not DFT (94 atoms): 1 s on one shared H100.", "rev-vdW-DF2 relaxation of a slab in our DFT code, 5 runs (94 atoms): 39 to 57 s each on 16 vCPUs (AMD EPYC).", "rev-vdW-DF2 single point on a slab in our DFT code, with a search for lower electronic states, 3 runs (94 to 99 atoms): 82 to 434 s each on 16 vCPUs (AMD EPYC, Intel Xeon).", "a search for a fragment's poses with the learned potential PET-MAD (89 atoms): 135 s on 16 vCPUs (AMD EPYC).", "a search for a step's saddles with the learned potential PET-MAD, 2 runs (89 to 99 atoms): 824 to 945 s each on 16 vCPUs (AMD EPYC, Intel Xeon).", "a search for a fragment's poses among spectators with the learned potential PET-MAD (99 atoms): 865 s on 16 vCPUs (Intel Xeon).", "rev-vdW-DF2 search for a saddle and its ends in our DFT code, with the learned potential PET-MAD choosing the steps (99 atoms): 3,848 s on 16 vCPUs (AMD EPYC).", "r²SCAN+rVV10 single point on a slab in our DFT code, with a search for lower electronic states, 2 runs (94 to 99 atoms): 91 to 124 s each on 16 vCPUs (AMD EPYC).", "optB88-vdW single point on a slab in our DFT code, with a search for lower electronic states, 2 runs (94 to 99 atoms): 32 to 72 s each on 16 vCPUs (AMD EPYC, Intel Xeon).", "RPBE single point on a slab in our DFT code, with a search for lower electronic states, 2 runs (94 to 99 atoms): 29 to 42 s each on 16 vCPUs (AMD EPYC, Intel Xeon).", "rev-vdW-DF2 force constants of an adsorbate by finite differences in our DFT code (99 atoms): 381 s on 16 vCPUs (AMD EPYC)."]}